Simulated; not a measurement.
{"material": "I4₁md NbP(001) on P6₃/mmc RhTe(10-10)", "family": "joints between two conductors", "design": {"substrate": "RhTe", "film": "NbP", "fit": 1}, "method": "One abrupt interface between two stoichiometric slabs in vacuum, at 0 K, with the film strained to the substrate. Indices are on the axes of each space group's standard setting. Each crystal was relaxed beforehand in r²SCAN+rVV10 in VASP. The learned potential PET-MAD ranked its faces and endings, and with D3 chose the arrangement, and but for magnetic metals and some other magnets set the film's thinning and inner displacements and each slab's far face, which DFT holds as they are. On earlier builds of our DFT code (PAW, 480 eV, dipole correction), r²SCAN+rVV10 first relaxed up to 6 Å on each side of the interface, and the same atoms of each slab alone, for up to three pairs of endings. The reported pair is the one that then had the highest work of separation less the cost of its two cuts, which is the potential's less what the bare slabs gain in DFT. The (001) of NbP is cut with its metal outermost. Wherever its bare slab's outer plane isn't yet wholly of P, the method starts that slab again with its outer bilayer slid and turned over, so that each Nb lies over an atom of P in the next bilayer, and each P over one of Nb. The film is then joined to the substrate again. PET-MAD, with D3, tries 48 placings of the two relaxed slabs as rigid bodies, and r²SCAN+rVV10 relaxes the best. That cell ends 0.51 J/m² above the first, so the first is reported. In the reported joined cell, NbP's outer plane is still wholly of Nb. The other bare slab is the search's own, and may not be its lowest.", "check_against_measurements": {"summary": "The works were compared with published values for 30 pairs. The 6 pairs of solid elements, whose values rest on estimated surface energies, were 0.27 J/m² off (root mean square), but the 24 of a metal on a carbide, nitride or boride, mostly measured as liquid drops and then raised by 28% (the median by which the solid metals' calculated surface energies exceed their liquids' measured surface tensions), were 1.3 J/m² too high on average, and their differences hardly beat predicting none (1.15 against 1.26 J/m²). The work functions of 41 faces, nearly all of elements, were 0.31 eV off, and 0.11 eV too low on average. Works between other compounds, and the distance, are unchecked. About a fifth of the library was added after this comparison: most of its magnets, ordered alloys and semimetals, every crystal of over 24 atoms, and those with Pr, Nd or a noble gas.", "properties": {"work of separation": {"bar": "missed, with an error in a change of 1.18 J/m², against a bar of 0.45 and 1.44 for predicting no change", "least_change_taken_as_resolved": "1.45 J/m²"}, "contact potential": {"bar": "missed, with an error in a change of 0.41 eV, against a bar of 0.30 and 0.82 for predicting no change", "least_change_taken_as_resolved": "0.45 eV"}}}, "warnings": ["Nothing tests how far the two crystals would react in time, or whether this interface could be grown. Other faces, endings or oxygen contents can give very different values."], "caution": "Some of these results are doubtful; see the notes after them.", "substrate": {"formula": "RhTe", "space_group": "P6_3/mmc", "lattice_lengths_A": [4.006, 4.006, 5.693], "face": "(10-10)", "cells_in_the_ending": 1, "outer_planes_before_relaxing": "Te, Rh₂ at 1.2 Å, Te at 2.3 Å", "on_the_relaxed_bare_face": "each element's outermost atom lies at a depth of 0.0 Å for Te and 1.2 Å for Rh", "bare_work_function_eV": 4.79}, "film": {"formula": "NbP", "space_group": "I4_1md", "lattice_lengths_A": [3.334, 3.334, 11.399], "face": "(001)", "cells_in_the_ending": 1, "outer_planes_before_relaxing": "Nb, P at 0.9 Å, Nb at 2.8 Å", "on_the_relaxed_bare_face": "each element's outermost atom lies at a depth of 0.0 Å for P and 0.8 Å for Nb", "note": "The lattice lengths are the unstrained crystal's, and the bare levels the strained film's.", "bare_work_function_eV": 4.57}, "fit": "6 cells of NbP(001) on 3 of RhTe(10-10), with [010] along [1-21-3], in 68.4 Å² and 108 atoms; the film is strained by +4.4% and −1.8% in the plane and −1.0% along its normal", "values": {"work_of_separation_J_per_m2": 1.13, "shortest_distance_across_A": 2.48, "contact_potential_eV": -0.22}, "standard_errors": {}, "definitions": {"work_of_separation_J_per_m2": "The energy to part the interface into two relaxed slabs, with the film still strained.", "shortest_distance_across_A": "The shortest distance between an atom of the substrate and one of the film.", "contact_potential_eV": "The film's work function less the substrate's, on the bare faces that join."}, "search": ["the learned potential PET-MAD, with D3's dispersion, relaxed 32 placings, and has a work of separation of 2.54 J/m² for this one, against its own bare slabs", "RhTe ends, before relaxing and in one cell of its face, in Te, Rh₂ at 1.2 Å, Te at 2.3 Å", "NbP ends, before relaxing and in one cell of its face, in Nb, P at 0.9 Å, Nb at 2.8 Å"], "other_endings": [], "bonding": "shortest distance across 2.48 Å (P–Rh, the film's atom first); contacts within 1.17 times their covalent radii and 0.7 Å of both atoms' shortest: P–Rh 1.5 per nm² at 2.48 Å, Nb–Rh 14.6 per nm² at 2.49–3.44 Å, Nb–Te 8.8 per nm² at 2.71–3.10 Å", "structure": {"cell_A": [[4.006, 5.693, 0.0], [-8.012, 5.693, 0.0], [0.0, 0.0, 40.32]], "symbols": "Te Rh Rh Te Te Rh Rh Te Te Rh Rh Te Te Rh Rh Te Te Rh Rh Te Te Rh Rh Te Te Rh Rh Te Te Rh Rh Te Te Rh Rh Te Te Rh Rh Te Te Rh Rh Te Te Rh Rh Te P Nb P Nb P Nb P Nb P Nb P Nb P Nb P Nb P Nb P Nb P Nb P Nb P Nb P Nb P Nb P Nb P Nb P Nb P Nb P Nb P Nb P Nb P Nb P Nb P Nb P Nb P Nb P Nb P Nb P Nb", "substrate_atoms": 48, "positions_from_the_learned_potential_A": [[-4.01, 7.11, 6.9], [-2.01, 5.74, 8.14], [-2.0, 8.49, 8.14], [-4.01, 4.27, 9.1], [-2.0, 7.12, 10.36], [-0.0, 5.69, 11.45], [-4.01, 2.85, 11.45], [-2.0, 9.96, 12.62], [-4.01, 7.12, 13.78], [-2.01, 5.68, 15.03], [-2.02, 8.53, 14.84], [-4.03, 4.18, 15.96], [-2.07, 7.22, 17.25], [-4.02, 6.61, 19.13], [-3.68, 9.1, 18.35], [-5.63, 4.61, 19.3], [-0.0, 1.42, 6.9], [-6.01, 5.74, 8.14], [-6.01, 8.49, 8.14], [-4.01, 9.96, 9.1], [-6.01, 7.12, 10.36], [-4.01, 5.69, 11.45], [-4.01, 8.54, 11.45], [2.0, 4.27, 12.62], [0.0, 1.42, 13.78], [-6.01, 5.72, 15.03], [2.01, 2.88, 14.9], [-3.98, 9.98, 15.98], [-6.0, 7.22, 17.27], [0.28, 0.45, 19.08], [0.05, 3.04, 18.51], [2.14, 4.29, 19.29], [-0.0, 7.11, 6.9], [2.0, 5.74, 8.14], [-2.0, 2.79, 8.14], [-0.0, 4.27, 9.1], [2.0, 7.12, 10.36], [-4.01, 11.38, 11.45], [0.0, 2.85, 11.45], [-2.0, 4.27, 12.62], [0.0, 7.12, 13.78], [2.0, 5.73, 15.11], [-1.99, 2.84, 14.87], [-0.01, 4.23, 16.08], [-1.92, 1.4, 17.43], [0.13, 5.92, 19.07], [-0.04, 8.51, 18.21], [-2.18, 4.5, 19.11], [-3.85, 7.91, 33.42], [-1.51, 8.39, 32.57], [-4.85, 6.49, 30.62], [-2.51, 6.97, 29.66], [-6.18, 7.44, 27.8], [-3.85, 7.92, 26.89], [-5.19, 8.88, 24.98], [-2.86, 9.32, 24.05], [-3.86, 7.91, 22.16], [-1.54, 8.39, 21.27], [-1.17, 6.02, 33.42], [1.16, 6.49, 32.57], [-2.18, 4.59, 30.62], [0.16, 5.07, 29.66], [-3.51, 5.54, 27.8], [-1.18, 6.02, 26.89], [-2.51, 6.96, 24.97], [-0.18, 7.44, 24.03], [-1.17, 6.01, 22.18], [1.15, 6.47, 21.28], [1.5, 4.12, 33.42], [-4.18, 10.29, 32.57], [0.49, 2.7, 30.62], [-5.18, 8.86, 29.66], [-0.84, 3.65, 27.8], [1.49, 4.12, 26.89], [0.16, 5.07, 24.97], [2.51, 5.56, 24.05], [1.5, 4.1, 22.25], [-4.15, 10.27, 21.35], [-5.85, 5.07, 33.42], [-3.51, 5.54, 32.57], [-2.84, 9.34, 30.62], [-4.51, 4.12, 29.66], [-4.18, 10.29, 27.8], [-5.85, 5.07, 26.89], [-7.19, 6.01, 24.98], [-4.85, 6.52, 24.07], [-5.86, 5.09, 22.27], [-3.55, 5.54, 21.42], [-3.18, 3.17, 33.42], [-0.84, 3.64, 32.57], [-0.17, 7.44, 30.62], [-1.84, 2.22, 29.66], [-1.51, 8.39, 27.8], [-3.18, 3.17, 26.89], [-4.52, 4.12, 24.97], [-2.17, 4.58, 24.05], [-3.18, 3.13, 22.16], [-0.8, 3.66, 21.33], [-0.51, 1.27, 33.42], [-6.18, 7.44, 32.57], [2.5, 5.54, 30.62], [-7.18, 6.02, 29.66], [1.16, 6.49, 27.8], [-0.51, 1.27, 26.89], [-1.85, 2.22, 24.97], [0.48, 2.68, 24.05], [-0.48, 1.27, 22.12], [-6.21, 7.47, 21.17]], "relaxed_positions_A": [[-4.01, 7.11, 6.9], [-2.01, 5.74, 8.14], [-2.0, 8.49, 8.14], [-4.01, 4.27, 9.1], [-2.0, 7.12, 10.36], [-0.0, 5.69, 11.45], [-4.01, 2.85, 11.45], [-2.0, 9.96, 12.62], [-4.01, 7.12, 13.78], [-1.99, 5.71, 15.06], [-2.06, 8.52, 14.97], [-3.99, 4.17, 16.02], [-2.1, 7.22, 17.32], [-4.09, 7.07, 19.12], [-3.57, 9.73, 18.89], [-5.21, 4.72, 19.23], [-0.0, 1.42, 6.9], [-6.01, 5.74, 8.14], [-6.01, 8.49, 8.14], [-4.01, 9.96, 9.1], [-6.01, 7.12, 10.36], [-4.01, 5.69, 11.45], [-4.01, 8.54, 11.45], [2.0, 4.27, 12.62], [0.0, 1.42, 13.78], [-6.06, 5.66, 14.96], [2.07, 2.9, 14.89], [-3.96, 9.96, 16.2], [-6.01, 7.18, 17.08], [-0.8, 0.88, 19.88], [-0.03, 2.82, 18.14], [2.04, 3.64, 19.45], [-0.0, 7.11, 6.9], [2.0, 5.74, 8.14], [-2.0, 2.79, 8.14], [-0.0, 4.27, 9.1], [2.0, 7.12, 10.36], [-4.01, 11.38, 11.45], [0.0, 2.85, 11.45], [-2.0, 4.27, 12.62], [0.0, 7.12, 13.78], [2.12, 5.72, 15.08], [-2.02, 2.84, 14.79], [0.0, 4.26, 15.98], [-1.96, 1.26, 17.38], [0.5, 5.65, 19.14], [0.05, 8.39, 18.24], [-1.9, 4.47, 19.07], [-3.89, 7.95, 33.58], [-1.55, 8.42, 32.74], [-4.89, 6.53, 30.79], [-2.56, 7.0, 29.83], [-6.23, 7.47, 27.97], [-3.9, 7.95, 27.05], [-5.22, 8.9, 25.15], [-2.9, 9.36, 24.21], [-3.87, 7.92, 22.3], [-1.63, 8.45, 21.25], [-1.22, 6.05, 33.58], [1.12, 6.52, 32.74], [-2.22, 4.63, 30.79], [0.11, 5.1, 29.83], [-3.56, 5.58, 27.97], [-1.23, 6.05, 27.05], [-2.56, 6.99, 25.12], [-0.23, 7.48, 24.16], [-1.25, 6.07, 22.26], [1.08, 6.53, 21.39], [1.45, 4.15, 33.58], [-4.22, 10.32, 32.74], [0.45, 2.73, 30.79], [-5.23, 8.9, 29.83], [-0.89, 3.68, 27.97], [1.44, 4.15, 27.05], [0.1, 5.12, 25.13], [2.46, 5.6, 24.23], [1.45, 4.16, 22.43], [-4.21, 10.29, 21.52], [-5.9, 5.1, 33.58], [-3.56, 5.58, 32.74], [-2.89, 9.37, 30.79], [-4.56, 4.15, 29.83], [-4.23, 10.32, 27.97], [-5.9, 5.1, 27.05], [-7.23, 6.05, 25.14], [-4.89, 6.54, 24.2], [-5.88, 5.08, 22.36], [-3.6, 5.61, 21.41], [-3.23, 3.2, 33.58], [-0.89, 3.68, 32.74], [-0.22, 7.48, 30.79], [-1.89, 2.26, 29.83], [-1.56, 8.42, 27.97], [-3.23, 3.2, 27.05], [-4.55, 4.16, 25.12], [-2.23, 4.63, 24.16], [-3.24, 3.2, 22.25], [-0.81, 3.65, 21.41], [-0.56, 1.31, 33.58], [-6.23, 7.47, 32.74], [2.45, 5.58, 30.79], [-7.23, 6.05, 29.83], [1.11, 6.53, 27.97], [-0.56, 1.31, 27.05], [-1.9, 2.26, 25.12], [0.44, 2.72, 24.23], [-0.56, 1.3, 22.32], [-6.25, 7.48, 21.46]], "largest_force_eV_per_A": 0.06}, "notes_on_the_results": {"warnings": ["The joined cell has rearranged, moving an atom of Rh in RhTe by 1.9 Å, and another search could end elsewhere.", "Alone, the slab of NbP has rearranged, moving an atom of Nb by 2.0 Å. Its bare levels are that slab's, and the work is measured against it.", "The new slab is one more start, and not a search of the face's reconstructions, and the second joined cell is one more placing. A lower joined cell would have a higher work, and could have another line-up and dipole. The comparison with measurements had each search's own bare slabs and joined cell, so it doesn't test a work that is found this way."]}, "run_times": ["structure search with the learned potential PET-MAD and D3 (108 atoms): 187 s on 16 vCPUs (AMD EPYC).", "r²SCAN+rVV10 relaxation of a slab in our DFT code, 3 runs (48 to 108 atoms): 53 to 518 s each on 16 vCPUs (AMD EPYC, Intel Xeon).", "r²SCAN+rVV10 single point of a slab in our DFT code, 3 runs (48 to 108 atoms): 66 to 275 s each on 16 vCPUs (AMD EPYC, Intel Xeon).", "r²SCAN+rVV10 single point of a slab in our DFT code, 2 runs (108 atoms): 144 to 162 s each on 16 vCPUs (AMD EPYC).", "r²SCAN+rVV10 single point of a slab in our DFT code, 3 runs (48 to 60 atoms): 66 to 100 s each on 8 vCPUs (AMD EPYC).", "r²SCAN+rVV10 relaxation of a slab in our DFT code (60 atoms): 67 s on 8 vCPUs (AMD EPYC).", "search of a film's placings with the learned potential PET-MAD and D3 (108 atoms): 51 s on 16 vCPUs (Intel Xeon).", "r²SCAN+rVV10 relaxation of a slab in our DFT code (108 atoms): 203 s on 16 vCPUs (AMD EPYC)."]}